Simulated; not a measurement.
{"formula": "CsAu2UI8", "space_group": "C2/m", "property": "electric field gradients and quadrupole couplings", "method": {"name": "r²SCAN+rVV10", "program": "dft", "known_error": "These runs use the DFT code's usual PAW data, as the ground state did."}, "notes": ["The gradients are for atoms at rest. Vzz is the tensor's principal value of largest size. A coupling is the size of eQVzz/h, for the isotope's tabulated quadrupole moment Q (Stone, IAEA, INDC(NDS)-0833, 2021). A site's number counts its element's sites in the structure's order.", "Spin–orbit coupling is left out, which can move the gradients at and beside Au, U and I. In our tests it moved some heavy elements' by next to nothing, and Bi's in Bi₂Se₃ by over half.", "The gradients are those of the magnetic state, whose order, uneven filling of the orbitals or slight distortion can give a site a gradient or an asymmetry that the structure's symmetry forbids. Where it makes a site's atoms differ, the largest is given. An NQR line leaves out the hyperfine field of that order, which would split it.", "The remaining notes are on the crystal's structure and ground state.", "A partly filled 5f shell has several states in r²SCAN, and a calculation can end in one that is up to 0.1 eV per atom above the lowest, with another gap and another ranking of the magnetic orders.", "The ground state's moments on uranium are the spins alone, without the orbital moments that spin–orbit coupling brings. The real moments on uranium, and their order, may be quite different, or they may vanish.", "r²SCAN puts the filled 5f levels of uranium too high and the empty ones too low, so the real gap may be much wider than r²SCAN's, as it was by 1.5 to 2 eV in our tests of three dioxides.", "r²SCAN+rVV10 can choose the wrong magnetic order, or give one to a crystal that really has none."], "caution": "Some of these results are doubtful; see the notes after them.", "values": {"sites": {"Cs": {"Vzz_1e21_V_per_m2": -3.63, "asymmetry": 0.46, "isotope": "133Cs", "quadrupole_coupling_size_MHz": 0.301, "highest_NQR_line_MHz": 0.063}, "Au": {"Vzz_1e21_V_per_m2": -34.0, "asymmetry": 0.13, "Vzz_axis": "towards a neighbouring I", "isotope": "197Au", "quadrupole_coupling_size_MHz": 449, "highest_NQR_line_MHz": 225}, "U": {"Vzz_1e21_V_per_m2": null}, "I1": {"Vzz_1e21_V_per_m2": 37.2, "asymmetry": 0.9, "isotope": "127I", "quadrupole_coupling_size_MHz": 619, "highest_NQR_line_MHz": 166}, "I2": {"Vzz_1e21_V_per_m2": 58.9, "asymmetry": 0.02, "isotope": "127I", "quadrupole_coupling_size_MHz": 980, "highest_NQR_line_MHz": 294}, "I3": {"Vzz_1e21_V_per_m2": 15.0, "asymmetry": 0.44, "isotope": "127I", "quadrupole_coupling_size_MHz": 250, "highest_NQR_line_MHz": 72.5}}}, "structure": {"cell": {"a": 12.028, "b": 8.165, "c": 10.498, "beta": 100.03}, "sites": [["Cs", "2a", 0, 0, 0], ["Au", "4i", 0.2611, 0, 0.7211], ["U", "2c", 0, 0, 0.5], ["I", "4i", 0.2434, 0, 0.4713], ["I", "4i", 0.3212, 0, 0.9683], ["I", "8j", 0.0267, 0.2555, 0.698]], "relaxed_in": "r²SCAN+rVV10", "starting_structure": "a calculated one from the Alexandria database"}, "ground_state": {"method": "r²SCAN+rVV10", "program": "dft", "energy_above_hull_meV_per_atom": 58, "magnetic_order": "antiferromagnetic"}, "notes_on_the_results": {"notes": ["In 10²¹ V/m², Vzz comes out as +13.3 (asymmetry 0.60) at U. That isn't given as a value, since the f shell may be partly filled, and this calculation can't be relied on for which of its orbitals are filled.", "By Löwdin's projections in the DFT code, Au's d orbitals hold 9.76 electrons, and dxy + dx²−y² − (dxz + dyz)/2 − dz² is +0.16, with z along the axis of Vzz. These counts move charge from anions to cations, so they compare only between sites with like neighbours, and to about 0.03 electron. A positive imbalance makes Vzz more positive, but uneven p orbitals, which aren't counted, often outweigh it.", "The gradient at Au is less sure than the known error says. Those of linear gold(I) were 11 to 38% too small, and those of square-planar gold(III) up to 1.9 mm/s off, most of all where the measured one is near zero.", "Where the asymmetry is near 1, Vzz's sign and axis say little.", "The remaining notes are on the crystal's structure and ground state.", "The crystal's strongest bonds, judged by their lengths, formed chains before its relaxation, and now form a three-dimensional network.", "The ground state's band edges weren't searched for again with spin–orbit coupling, so its gap with that may be too wide."]}, "run_times": {"this_property": ["r²SCAN+rVV10 single point with electric field gradients (24 atoms, 64 k-points, spin-polarised): 3.9 min on 16 vCPUs (Intel Xeon).", "r²SCAN+rVV10 single point (24 atoms, 64 k-points, spin-polarised): 5.3 min on 16 vCPUs (Intel Xeon).", "Together these used 2.4 vCPU-hours."]}}